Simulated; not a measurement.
{"material": "HfO2 with Er on 6.25% of the cation sites and compensating vacancies on 1.56% of the O sites, stress-free", "series": ["HfO2 with 2 X on cation sites and 1 anion vacancy, in a cell of 32 formula units, stress-free: the element X changes", "Fluorite oxides with 2 Er on cation sites and 1 anion vacancy, in a cell of 32 formula units, stress-free: the host changes", "HfO2 with 2n Er on cation sites and n anion vacancies, in a cell of 32 formula units, stress-free: the number n changes"], "method": "Plane-wave PAW DFT in our DFT code, with static nuclei, in a neutral periodic cell of 32 formula units, Hf30Er2O63. Structures were searched with the learned potential PET-MAD, which also proposed the steps, and relaxed on r²SCAN+rVV10's forces at the k-point (¼, ¼, ¼). Values in r²SCAN, PBEsol and LDA are each relaxed again in that functional, on its own lattice, and HSE06's are single points on the r²SCAN+rVV10 structures. Energies, gaps and charges are taken on four k-points that include Γ, after a search for lower electronic states, which also tries spin in the main method, and in the others if the gap is narrow. A gap is between the last filled and the first empty level there, a defect's included. The smooth cutoff is centred at 570 eV, or 510 eV in HSE06. The cell's edges are free and its angles held. The polar phase's long axis is a, its polar and spacer layers alternate along b, and its polar axis is c. Space groups are those of the pure oxides. The starting state was tested for a plateau by relaxing its atoms further, towards 0.001 eV/Å, and then its cell if they moved, and any fall of over 0.5 meV per formula unit was kept. The reversed states and any minimum on a route weren't tested so. The cations are in one fixed quasi-random arrangement. The 4f shell of Er is held in the core. Coordinations are Hoppe's effective ones, with their weighted bond lengths. The dopants' and vacancies' sites aren't searched again in the reversed state, so it can differ in energy. Uniform reversal is a climbing elastic band on which the rows of anions along c are held in step, as is the ions' net shift along a and b. The atoms are otherwise free. A barrier is its top over the starting state. That top wasn't tested for a second unstable direction, so a lower way may lie beside it. The polarisation is half the charge that a reversal moves along c, by Berry phases. Those phases, and the images' and the reversed state's energies, are at (¼, ¼, ¼). The steepest slope is the field along c at which the band's own path would run downhill throughout. Nothing is relaxed in a field, so it only estimates the intrinsic coercive field. Real films switch by nuclei and moving walls, at lower fields. The free path holds no atoms, and its barrier depends on the cell's size. It was searched with PET-MAD, on which its way between the saddles rests. The other methods have only the saddle that is highest in the main one.", "known_errors": ["The checks against measurements give mean differences, for r²SCAN+rVV10 unless another method is named. Our marks were set beforehand. A value's is in brackets, and changes between compositions or stresses have to be within 50% of their size, with 80% going the right way.", "The polarisation by the tetragonal route, against spontaneous ones inferred from Y-doped HfO2 films: 12% off on 3 values (mark 20%). This met our marks.", "That polarisation, against √3 times the remanent one of (111) HfO2 films with Ce, Y or Zr: 2.1 times as large on 5 values (mark 20%); the changes are 46% off; 2 of 2 go the right way. This missed our marks. A remanent value counts only the part of a film that is polar and switches.", "The steepest slope of a uniform reversal's energy against its polarisation, on the route where it's least, against the coercive fields along c of (111) HfO2 films with Ce, Y or Zr: 7.7 times as large on 5 values (mark 50%). This missed our marks. Films switch by nuclei and moving walls.", "Barriers have no measured values. Other dopants weren't checked, nor the effects of vacancies or strain.", "VASP's r²SCAN+rVV10 differs by 4% on 22 barriers (of 74 meV per formula unit on average).", "In undoped crystals, on 24 barriers (of 106 meV per formula unit on average), the differences from the RPA are 5% for r²SCAN+rVV10, 7% for r²SCAN, 5% for PBEsol, 9% for LDA and 12% for HSE06.", "The free path is searched twice, the second time harder, and the lower sound one is kept. ", "Our DFT code warns that the Berry phases' mesh is coarse, but 2×2×4 k-points changed 15 polarisations by 0.3% at most.", "Another quasi-random arrangement of the dopants changed 48 uniform barriers by 11% on average, and 37 meV per formula unit at most."], "starting_state": {"r²SCAN+rVV10": {"a_b_c_A": [5.244, 5.032, 5.071], "volume_per_cation_site_A3": 33.45, "by_element": {"Er": {"coordination": 6.4, "bond_A": 2.245, "bader_charge_e": 2.2}, "Hf": {"coordination": 6.7, "bond_A": 2.129, "bader_charge_e": 2.73}, "O": {"coordination": 3.4, "bond_A": 2.133, "bader_charge_e": -1.37}}, "mean_anion_shifts_from_fluorite_A": {"tetragonal_along_a": 0.343, "polar_along_c": 0.273, "antipolar_along_c": 0.273}}, "gap_eV": {"r²SCAN+rVV10": 3.81, "HSE06": 4.93}}, "uniform_reversal": {"by the tetragonal structure": {"motion": "The threefold oxygens go back through their fluorite sites, and the same layers end polar.", "barrier_meV_per_formula_unit": {"r²SCAN+rVV10": 66.6, "r²SCAN": 65.9, "PBEsol": 62.2, "LDA": 60.4, "HSE06": 61.3}, "polarisation_uC_per_cm2": {"r²SCAN+rVV10": 49.5, "r²SCAN": 47.7, "PBEsol": 49.8, "LDA": 52.0}, "steepest_slope_as_a_field_there_and_back_MV_per_cm": {"r²SCAN+rVV10": [16.9, 13.2], "r²SCAN": [16.2, 13.0], "PBEsol": [15.9, 12.9], "LDA": [17.1, 12.7]}, "reversed_state's_energy_meV_per_formula_unit": {"r²SCAN+rVV10": 15.8, "r²SCAN": 15.5, "PBEsol": 14.2, "LDA": 14.2}, "r²SCAN+rVV10": {"tetragonal_minimum": "a distorted one, in which only 46% of the Hf and Zr that could have eight bonds keep them", "anions'_mean_travel_against_the_cations_A": 0.539, "effective_charge_of_an_anion_over_that_travel_e": -1.95, "images": {"charge_switched_uC_per_cm2": [0.0, 6.5, 13.2, 20.5, 28.7, 37.7, 44.0, 54.3, 68.9, 76.6, 84.4, 91.9, 99.0], "energy_meV_per_formula_unit": [0.0, 10.1, 32.6, 53.3, 60.7, 54.7, 49.3, 56.0, 66.6, 61.6, 45.6, 25.3, 15.8], "largest_force_left_eV_per_A": 0.04}}, "top": {"r²SCAN+rVV10": {"a_b_c_A": [5.204, 5.072, 5.076], "volume_per_cation_site_A3": 33.49, "by_element": {"Er": {"coordination": 6.8, "bond_A": 2.26, "bader_charge_e": 2.21}, "Hf": {"coordination": 6.3, "bond_A": 2.124, "bader_charge_e": 2.73}, "O": {"coordination": 3.2, "bond_A": 2.131, "bader_charge_e": -1.37}}, "mean_anion_shifts_from_fluorite_A": {"tetragonal_along_a": 0.281, "polar_along_c": -0.096, "antipolar_along_c": -0.08}}, "gap_eV": {"r²SCAN+rVV10": 4.39, "HSE06": 5.52}}}, "with the layers changing roles": {"motion": "The spacer layers turn polar as the polar ones turn into spacers. Halfway is the Pbcn structure, or the tetragonal one where the antipolar shift vanishes.", "barrier_meV_per_formula_unit": {"r²SCAN+rVV10": 97.9, "r²SCAN": 70.4, "PBEsol": 94.0, "HSE06": 57.5}, "HSE06_along_the_band": {"about": "The r²SCAN+rVV10 top is image 8, where the start is 0. HSE06 was run on each inner image whose r²SCAN+rVV10 energy over the start is positive and exceeds 80% of HSE06's at that top, and its highest counts as its top. Its own path wasn't relaxed.", "energy_by_image_meV_per_formula_unit": {"2": 33.2, "3": 49.4, "4": 43.8, "5": 35.6, "6": 32.5, "7": 41.6, "8": 53.7, "9": 57.5, "10": 42.8}}, "another_way": "In r²SCAN+rVV10 this band keeps an antipolar shift halfway, as the Pbcn structure does. A second band to the same state, begun by the tetragonal structure, has a barrier of 66.2 meV per formula unit. So this route's other values aren't for the lowest way to that state.", "polarisation_uC_per_cm2": {"r²SCAN+rVV10": 49.8, "r²SCAN": 47.5, "PBEsol": 49.5, "LDA": 51.7}, "steepest_slope_as_a_field_there_and_back_MV_per_cm": {"r²SCAN+rVV10": [17.6, 15.3], "r²SCAN": [14.0, 12.0], "PBEsol": [16.8, 14.5]}, "reversed_state's_energy_meV_per_formula_unit": {"r²SCAN+rVV10": 15.3, "r²SCAN": 14.9, "PBEsol": 15.7, "LDA": 16.9}, "no_field": "In LDA the band takes another way, or is too irregular for one.", "antipolar_shift_near_halfway_A": {"r²SCAN+rVV10": 0.36, "r²SCAN": 0.38, "PBEsol": 0.36, "LDA": 0.02}, "r²SCAN+rVV10": {"anions'_mean_travel_against_the_cations_A": 0.543, "effective_charge_of_an_anion_over_that_travel_e": -1.94, "images": {"charge_switched_uC_per_cm2": [0.0, 9.8, 20.2, 30.5, 40.8, 45.4, 49.1, 52.2, 58.3, 67.6, 78.0, 89.3, 99.5], "energy_meV_per_formula_unit": [0.0, 15.9, 53.2, 82.8, 92.7, 91.8, 91.5, 94.7, 98.0, 89.7, 62.5, 28.4, 15.3], "largest_force_left_eV_per_A": 0.04}}, "top": {"r²SCAN+rVV10": {"a_b_c_A": [5.515, 5.015, 5.141], "volume_per_cation_site_A3": 35.55, "by_element": {"Er": {"coordination": 5.7, "bond_A": 2.234, "bader_charge_e": 2.21}, "Hf": {"coordination": 5.7, "bond_A": 2.082, "bader_charge_e": 2.73}, "O": {"coordination": 2.9, "bond_A": 2.089, "bader_charge_e": -1.37}}, "mean_anion_shifts_from_fluorite_A": {"tetragonal_along_a": 0.473, "polar_along_c": -0.052, "antipolar_along_c": 0.314}}, "gap_eV": {"r²SCAN+rVV10": 3.99, "HSE06": 5.13}}}, "across the cation planes": {"motion": "The threefold oxygens go on through a plane of cations, by the Pbcm structure. That moves charge the opposite way to the other two routes.", "barrier_meV_per_formula_unit": {"r²SCAN+rVV10": 164.9, "r²SCAN": 176.9, "PBEsol": 165.6, "LDA": 163.0, "HSE06": 193.6}, "polarisation_uC_per_cm2": {"r²SCAN+rVV10": 67.2, "r²SCAN": 68.4, "PBEsol": 67.0, "LDA": 66.9}, "steepest_slope_as_a_field_there_and_back_MV_per_cm": {"r²SCAN+rVV10": [18.7, 17.8], "r²SCAN": [19.4, 19.1], "PBEsol": [19.2, 18.4], "LDA": [19.6, 18.7]}, "reversed_state's_energy_meV_per_formula_unit": {"r²SCAN+rVV10": 2.9, "r²SCAN": 3.0, "PBEsol": 2.8, "LDA": 2.6}, "r²SCAN+rVV10": {"anions'_mean_travel_against_the_cations_A": 0.701, "effective_charge_of_an_anion_over_that_travel_e": -2.03, "images": {"charge_switched_uC_per_cm2": [0.0, 7.5, 17.8, 31.4, 48.2, 67.2, 86.0, 102.9, 116.8, 127.1, 134.4], "energy_meV_per_formula_unit": [0.0, 10.0, 46.7, 96.5, 144.1, 164.8, 144.5, 95.1, 43.4, 12.0, 2.9], "largest_force_left_eV_per_A": 0.05}}, "top": {"r²SCAN+rVV10": {"a_b_c_A": [5.275, 4.985, 4.977], "volume_per_cation_site_A3": 32.72, "by_element": {"Er": {"coordination": 6.2, "bond_A": 2.26, "bader_charge_e": 2.2}, "Hf": {"coordination": 6.1, "bond_A": 2.112, "bader_charge_e": 2.71}, "O": {"coordination": 3.1, "bond_A": 2.106, "bader_charge_e": -1.36}}, "mean_anion_shifts_from_fluorite_A": {"tetragonal_along_a": 0.356, "polar_along_c": 0.613, "antipolar_along_c": 0.613}}, "gap_eV": {"r²SCAN+rVV10": 3.72, "HSE06": 4.76}}}}, "easiest_uniform_route": {"r²SCAN+rVV10": "with the layers changing roles or by the tetragonal structure (within 2 meV)", "note": "r²SCAN+rVV10 counts the second band with the layers changing roles. The other methods have only the first bands."}, "lowest_free_path_found": {"search": "PET-MAD relaxed 14 paths, towards 3 reversed states. The one that was kept, by its r²SCAN+rVV10 top, began as the route across the cation planes, taken by single rows of oxygen. It has 11 high summits in PET-MAD, of which r²SCAN+rVV10 refined 2. No path began from the second, lower band with the layers changing roles, which might have led to a lower one.", "barrier_meV_per_formula_unit": {"r²SCAN+rVV10": 51.7, "r²SCAN": 56.1, "PBEsol": 50.9, "LDA": 50.0, "HSE06": 61.4}, "PET-MAD": {"deepest_well_on_the_way_under_both_polar_states_meV_per_formula_unit": 8}, "r²SCAN+rVV10": {"barrier_eV_per_cell": 1.65, "barrier_over_the_lowest_uniform_one": 0.78, "rows_of_oxygen_at_the_top": {"under a fifth of the way": 6, "on their way": 2, "over four fifths of the way": 0}}, "top": {"r²SCAN+rVV10": {"a_b_c_A": [5.233, 5.011, 5.061], "volume_per_cation_site_A3": 33.18, "by_element": {"Er": {"coordination": 6.2, "bond_A": 2.252, "bader_charge_e": 2.2}, "Hf": {"coordination": 6.6, "bond_A": 2.128, "bader_charge_e": 2.72}, "O": {"coordination": 3.4, "bond_A": 2.129, "bader_charge_e": -1.37}}, "mean_anion_shifts_from_fluorite_A": {"tetragonal_along_a": 0.351, "polar_along_c": 0.417, "antipolar_along_c": 0.421}}, "gap_eV": {"r²SCAN+rVV10": 3.76, "HSE06": 4.88}}}, "changes": {"from": "HfO2, stress-free", "the barrier to uniform reversal by the tetragonal structure, in meV per formula unit": {"r²SCAN+rVV10": -19.0, "r²SCAN": -18.7, "PBEsol": -17.6, "LDA": -18.5, "HSE06": -18.9, "methods_agree_on_the_sign": "yes"}, "the barrier to uniform reversal with the layers changing roles, in meV per formula unit": {"r²SCAN+rVV10": 5.1, "r²SCAN": 4.9, "PBEsol": 3.7, "HSE06": 5.5, "methods_agree_on_the_sign": "yes among these, but there is no value in LDA"}, "the barrier to uniform reversal across the cation planes, in meV per formula unit": {"r²SCAN+rVV10": -2.8, "r²SCAN": -5.1, "PBEsol": -4.9, "LDA": -3.2, "HSE06": -6.5, "methods_agree_on_the_sign": "yes"}, "the barrier on the lowest free path found, in meV per formula unit": {"r²SCAN+rVV10": -9.2, "r²SCAN": -9.3, "PBEsol": -9.1, "LDA": -9.7, "methods_agree_on_the_sign": "yes"}, "the polarisation that reverses by the tetragonal structure, in μC/cm²": {"r²SCAN+rVV10": -4.4, "r²SCAN": -4.5, "PBEsol": -4.6, "LDA": -4.9, "methods_agree_on_the_sign": "yes"}, "the polarisation that reverses across the cation planes, in μC/cm²": {"r²SCAN+rVV10": -1.0, "r²SCAN": -0.9, "PBEsol": -0.7, "LDA": -0.5, "methods_agree_on_the_sign": "yes"}}, "r²SCAN+rVV10_structure_at_the_top_by_the_tetragonal_structure": {"cell_A": [[10.408, 0.0, 0.0], [0.0, 10.143, 0.0], [0.0, 0.0, 10.152]], "fractional_positions": {"Er": "0.9902 0.0081 0.0255; 0.2496 0.5091 0.2747", "Hf": "0.9943 0.0032 0.5270; 0.0155 0.2517 0.2697; 0.0014 0.2572 0.7753; 0.9928 0.5129 0.0288; 0.9930 0.5009 0.5253; 0.0088 0.7529 0.2727; 0.0019 0.7489 0.7790; 0.2475 0.9992 0.2699; 0.2563 0.9977 0.7669; 0.2380 0.2369 0.0035; 0.2422 0.2441 0.5234; 0.2609 0.5072 0.7780; 0.2447 0.7545 0.0194; 0.2380 0.7388 0.5249; 0.4953 0.0033 0.0196; 0.4887 0.9955 0.5158; 0.5083 0.2390 0.2824; 0.4990 0.2488 0.7728; 0.5159 0.5110 0.0156; 0.4955 0.4994 0.5218; 0.5096 0.7387 0.2763; 0.5047 0.7518 0.7677; 0.7605 0.0063 0.2843; 0.7574 0.0091 0.7756; 0.7369 0.2472 0.0353; 0.7463 0.2467 0.5325; 0.7593 0.5015 0.2801; 0.7589 0.5082 0.7780; 0.7411 0.7600 0.0255; 0.7469 0.7495 0.5253", "O": "0.1450 0.1272 0.1433; 0.0990 0.1087 0.3859; 0.1503 0.1017 0.6320; 0.1104 0.1246 0.8858; 0.1126 0.3727 0.1246; 0.1579 0.3522 0.3811; 0.0833 0.3464 0.6177; 0.1603 0.3621 0.8656; 0.1408 0.6294 0.1328; 0.1013 0.6180 0.3942; 0.1491 0.5987 0.6379; 0.1071 0.6160 0.8877; 0.1011 0.8701 0.1433; 0.1640 0.8599 0.3839; 0.0854 0.8504 0.6280; 0.1545 0.8638 0.8779; 0.3923 0.1659 0.1335; 0.3527 0.1307 0.3917; 0.3991 0.1274 0.6428; 0.3540 0.1259 0.8860; 0.4112 0.3862 0.3743; 0.3422 0.3783 0.6369; 0.4006 0.3795 0.9097; 0.4005 0.6182 0.1456; 0.3636 0.6419 0.4043; 0.3985 0.6248 0.6520; 0.3601 0.6340 0.8986; 0.3364 0.9059 0.1121; 0.4133 0.8951 0.3592; 0.3405 0.8798 0.6214; 0.4062 0.8877 0.8715; 0.6385 0.1114 0.1543; 0.6081 0.1141 0.4059; 0.6456 0.1308 0.6595; 0.5984 0.1400 0.9072; 0.5816 0.3673 0.1437; 0.6601 0.3610 0.3922; 0.5917 0.3758 0.6476; 0.6580 0.3877 0.9028; 0.6529 0.6184 0.1466; 0.6081 0.6111 0.3973; 0.6491 0.6258 0.6492; 0.6096 0.6369 0.8951; 0.5797 0.8553 0.1275; 0.6577 0.8589 0.3819; 0.5913 0.8717 0.6340; 0.6495 0.8884 0.8943; 0.8827 0.1425 0.1608; 0.8544 0.1286 0.4122; 0.8993 0.1296 0.6551; 0.8472 0.1440 0.8998; 0.8442 0.3920 0.1290; 0.9105 0.3859 0.3786; 0.8416 0.3868 0.6369; 0.9138 0.3981 0.8792; 0.8970 0.6330 0.1578; 0.8535 0.6273 0.4071; 0.8983 0.6307 0.6536; 0.8552 0.6351 0.9074; 0.8367 0.8870 0.1390; 0.9095 0.8855 0.3818; 0.8367 0.8934 0.6266; 0.8959 0.8830 0.8749"}}, "notes_on_the_results": {"doubts": ["In LDA the band with the layers changing roles settled on another way than in r²SCAN+rVV10, so its top (58.9 meV per formula unit) isn't counted as this route's barrier."]}, "run_times": ["tighter r²SCAN+rVV10 relaxations of the phases in our DFT code, 15 runs (95 atoms): 62 to 191 s each on 8 vCPUs (AMD EPYC, Intel Xeon).", "one route's r²SCAN+rVV10 relaxations and elastic bands in our DFT code, with starts and steps from PET-MAD, 3 runs (95 atoms): 1,099 to 1,671 s each on 4 vCPUs (AMD EPYC).", "one route's r²SCAN+rVV10 relaxations and elastic bands in our DFT code, with starts and steps from PET-MAD, 2 runs (95 atoms): 558 to 1,139 s each on 8 vCPUs (AMD EPYC, Intel Xeon).", "a search for paths with PET-MAD, and its r²SCAN+rVV10 saddles in our DFT code, 2 runs (95 atoms): 1,307 to 1,376 s each on 16 vCPUs (AMD EPYC).", "r²SCAN+rVV10 single points in our DFT code, with a search for lower electronic states and Bader charges (95 atoms): 735 s on 16 vCPUs (AMD EPYC).", "the phases, bands and saddle relaxed again in r²SCAN, in our DFT code, with steps from PET-MAD (95 atoms): 1,527 s on 8 vCPUs (AMD EPYC).", "tighter r²SCAN relaxations of the phases in our DFT code (95 atoms): 629 s on 8 vCPUs (Intel Xeon).", "r²SCAN single points in our DFT code, with a search for lower electronic states (95 atoms): 400 s on 16 vCPUs (AMD EPYC).", "the phases, bands and saddle relaxed again in PBEsol, in our DFT code, with steps from PET-MAD (95 atoms): 1,003 s on 8 vCPUs (AMD EPYC).", "tighter PBEsol relaxations of the phases in our DFT code (95 atoms): 490 s on 8 vCPUs (Intel Xeon).", "PBEsol single points in our DFT code, with a search for lower electronic states (95 atoms): 225 s on 16 vCPUs (AMD EPYC).", "the phases, bands and saddle relaxed again in LDA, in our DFT code, with steps from PET-MAD (95 atoms): 1,985 s on 8 vCPUs (AMD EPYC).", "tighter LDA relaxations of the phases in our DFT code (95 atoms): 350 s on 8 vCPUs (Intel Xeon).", "LDA single points in our DFT code, with a search for lower electronic states (95 atoms): 232 s on 16 vCPUs (AMD EPYC).", "HSE06 single points in our DFT code, with a search for lower electronic states (95 atoms): 84 s on one H200.", "r²SCAN+rVV10 single points in our DFT code, with a search for lower electronic states and Berry phases (95 atoms): 1,163 s on 16 vCPUs (AMD EPYC).", "r²SCAN single points in our DFT code, with a search for lower electronic states and Berry phases (95 atoms): 1,049 s on 16 vCPUs (AMD EPYC).", "PBEsol single points in our DFT code, with a search for lower electronic states and Berry phases (95 atoms): 705 s on 16 vCPUs (AMD EPYC).", "LDA single points in our DFT code, with a search for lower electronic states and Berry phases (95 atoms): 608 s on 16 vCPUs (AMD EPYC).", "r²SCAN+rVV10 single points in our DFT code, with a search for lower electronic states, 2 runs (95 atoms): 213 to 238 s each on 8 vCPUs (AMD EPYC).", "r²SCAN+rVV10 single points in our DFT code, with a search for lower electronic states (95 atoms): 194 s on 16 vCPUs (Intel Xeon).", "HSE06 single points in our DFT code, with a search for lower electronic states (95 atoms): 85 s on one H100."]}